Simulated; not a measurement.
{"formula": "Co2HfSi", "space_group": "Fm-3m", "property": "magnetic ground state among collinear orders", "method": {"name": "r²SCAN", "program": "dft", "known_error": "On metals of V to Ni other than oxides and halides in our tests, it told rightly whether a magnet has a net moment or is an antiferromagnet in 82 of 96, made strong magnets' net moments 14% too large on average, and gave moments to 13 of 22 that have no magnetic order. Its competing phases and elements may have used any of our builds. Put on one zero, their energies agreed within 0.13 meV per atom in nine of ten, but about one magnetic run in fifty ended in another state."}, "notes": ["The moments are spins alone, and a site's is that within a sphere whose radius is about 0.4 of its atom's shortest bond.", "The values with spin–orbit coupling rest on a further run, with no atom moved and the spins started along c. All the others leave it out.", "The polarisation is averaged over about 0.1 eV.", "r²SCAN puts the magnetic metals Cr, Fe and Co too low in energy beside many of their compounds, so one that has been made can seem unstable, most of all where that element is among its competing phases.", "r²SCAN can give a metal moments that are too large, or that the real one lacks, and can choose the wrong order."], "caution": "Some of these results are doubtful; see the notes after them.", "structure": {"cell": {"a": 5.919}, "sites": [["Co", "8c", 0.25, 0.25, 0.25], ["Hf", "4a", 0, 0, 0], ["Si", "4b", 0.5, 0.5, 0.5]], "relaxed_in": "r²SCAN", "starting_structure": "a calculated one from the Alexandria database"}, "values": {"magnetic_order": "ferromagnetic", "kind_of_order_is_decided_in_this_method": true, "net_moment_μB_per_formula_unit": 2.0, "magnetisation_T": 0.45, "site_moments_μB": {"Co": 1.18, "Hf": -0.11, "Si": 0.03}, "spin_polarisation_at_fermi_level_percent": 100, "whole_band_gap_of_the_insulating_spin_eV": 1.71, "with_spin_orbit": {"sizes_of_spin_moments_μB": {"Co": 1.18}, "net_spin_moment_μB_per_formula_unit": 2.0}, "without_it_on_the_same_k_points": {"sizes_of_spin_moments_μB": {"Co": 1.18}, "net_spin_moment_μB_per_formula_unit": 2.0}, "list_of_orders": [{"order": "parallel spins", "energy_meV_per_magnetic_atom": 0}, {"order": "spins opposed in 1/6 of the Co–Co pairs at 2.96 Å", "energy_meV_per_magnetic_atom": 77}, {"order": "spins opposed in 1/3 of the Co–Co pairs at 2.96 Å", "energy_meV_per_magnetic_atom": 147}, {"order": "spins opposed in half of the Co–Co pairs at 2.96 Å", "energy_meV_per_magnetic_atom": 163}]}, "ground_state": {"method": "r²SCAN", "program": "dft", "energy_above_hull_meV_per_atom": 70}, "notes_on_the_results": {"notes": ["By their coarse meshes of k-points, the list's energies can be several meV off.", "This is the lowest state found from eight collinear starts. The list's distances and energies, per Co, are from rougher runs with fewer k-points, on the structure relaxed from parallel spins. With the two compared states relaxed and with the full k-points, the best other state of short period (spins opposed in 1/3 of the pairs at 2.96 Å) lies 146 meV per Co higher. An order that turns over less often, as with two layers up and two down, or unevenly, as with one spin in four, lies closer to parallel spins, at +77 meV per Co in the rougher runs, but isn't counted as the best other state. The list leaves out further states, from +202 up.", "It is a half-metal, with its gap in the minority spin."]}}